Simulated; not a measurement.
{"property": "core-level binding energies and their shifts (XPS)", "surface": "bare Ge(100), with buckled dimers (p(2×2))", "species": "Zr(NMe2)4 (tetrakis(dimethylamido)zirconium), adsorbed whole. 2 of its N are each bonded to 1 Ge of the surface; its Zr is bonded to 2 Ge of the surface.", "structure_from": "r²SCAN+rVV10 in our DFT code relaxed it, after a search with a learned potential. It's the lowest structure found in which the adsorbate stays whole, and its reactions, which may lead lower, weren't searched for. In that functional it lies at -3.09 eV from the clean slab and the free adsorbate.", "series": ["Core levels after adsorption of compounds of Zr on bare Ge(100), with buckled dimers (p(2×2)), changing the ligands", "Core levels after adsorption of the compounds M(NMe2)4 on bare Ge(100), with buckled dimers (p(2×2)), changing the central atom M", "Core levels after adsorption of Zr(NMe2)4 on the bare (100) faces of group IV, changing the crystal", "Core levels after adsorption of Zr(NMe2)4 on Ge(100), changing how the surface is ended"], "slab": "The slab was cut from the bulk crystal, with 7 atomic layers and an H-capped back. The lowest 2 layers and their H are held. Here its cell has 56 Ge, 40 H, Zr, 8 C and 4 N in all, on 1.28 nm², which makes 0.78 of the added species per nm². The p(2×2) buckling stands in for the real face's closely related c(4×2).", "definition": "A binding energy is the energy that takes one electron out of that atom's core shell, with the other electrons relaxed and the nuclei held, as in the main line of an X-ray photoelectron spectrum (XPS). It counts from the clean face's vacuum level, with the substrate's own lines held where they are on the clean face, as spectra are aligned in practice. A measured spectrum counts from the sample's Fermi level, and so lies several eV lower, so it's the distances between the lines here, the substrate's included, that compare with one. A shift is this line less the other, so that a positive one is a higher binding energy. Its initial-state part is the change in the depth of the shell's Kohn–Sham level without a hole, and its final-state part is the rest, which is negative where the hole is better screened. Satellites, multiplets and vibrations are left out.", "method": "Plane-wave PAW DFT in VASP 6.6.1, in r²SCAN, HSE06 and PBEsol, all on that one structure, with a cutoff of 450 eV, real-space projectors, Gaussian smearing of 0.05 eV, a shifted 2×2 mesh, and the Coulomb kernel cut off across the vacuum. The PAW files are Ge_d, H, Zr_sv, C and N_GW. Each energy is the difference of two self-consistent total energies, with and without the hole (ΔSCF). The hole is spherical and has no spin, and the rest of the core is frozen. The runs have no spin. The electron leaves the slab. Our own classical correction turns the thin slab, with a hole in every cell, into a thick solid with one hole. It treats the hole as a charge in a layered dielectric (after Komsa and Pasquarello, Phys. Rev. Lett. 110, 095505, 2013), whose permittivity is the slab's own answer to a field in r²SCAN. With a hole the bands' fillings are held, with few or no empty bands, so VASP's warnings of too few bands and of their order are expected. The energy is minimised until a step gains under 3 meV, or for at most 16 steps (twice, if those still gain over 30), in PBEsol from the ground state's orbitals, and then in each other functional from the last one's. That aims at the state which grows out of the ground state, though where the hole pulls an empty level down, electrons can drift into it. Ge's 3d shell is in the valence, so a hole in its 3p shell stands in for one in 3d. HSE06 took one point of that mesh, plus r²SCAN's change from there to the whole mesh. Charges are Bader's, from critic2, and count the hole's own. They're only a rough guide to a shift, since a hole makes its atom's basin swell, and the border between two atoms of one element moves easily. So a species' gain of Bader electrons overstates what the hole draws from the slab, most of all where its atom is bonded to the surface. A bond here is a distance within about 0.4 Å of the sum of two covalent radii.", "scale": "The calculation gives only differences, so each functional is made to match one measured line of each element, which no shift depends on: Zr 3d5/2 at 178.8 eV from the Fermi level in zirconium (as given by the X-Ray Data Booklet), with HSE06 made to match r²SCAN on ZrCl4 gas instead; N 1s at 405.52 eV in NH3 gas (as given by Jana and Herbert, 2023); C 1s at 290.84 eV in CH4 gas (as given by Wang and Chong, 2025); Ge 3d5/2 at 36.85 eV in GeH4 gas (our estimate from the unresolved doublet's 36.9 eV in Perry and Jolly, 1973, on a later calibration). ", "known_errors": "Our lab check was on bare and ended faces of Si, Ge, diamond and SiC, small organic molecules on Si and Ge, and bare III–V faces. r²SCAN missed 31 measured shifts between two lines of one element in one sample by 0.12 eV on average, or 25% of their mean size (HSE06 by 0.12 eV and PBEsol by 0.14 eV), and by 0.6 at most, and had the right sign in 24 of the 25 of 0.2 eV or more. It missed 6 distances between lines of unlike elements by 0.17 eV on average, or 0.06% (HSE06 by 0.16 eV and PBEsol by 0.24 eV), and by 0.3 at most. In a change of those from one species or surface to another it missed by 0.23 eV, or 25% of the changes' mean size. That met our own marks. It had no case like this one, with such a species on this sort of substrate, so these values' errors may be larger. A transition metal's own line in a compound is less sure: r²SCAN missed 6 measured shifts of Ti, Cr, Fe and Co between gases by 0.45 eV on average, or 18% (HSE06 by 0.30 eV). The scale of Zr is set in a metallic crystal, and carries over to other materials less well. On such scales r²SCAN's binding energies of gases were off from measurements by -0.1 to +0.1 eV for Sn, -1.2 to -0.3 eV for Ti, -1.1 to -0.3 eV for Cr, +0.3 to +0.4 eV for Fe and +0.2 to +0.9 eV for Co (at most 0.3%), and no other element was tested. A distance between such a line and another element's has that error too, and shifts between like compounds should be surer. On the molecules by which we chose the PAW files, r²SCAN's shifts differed on average from those of all-electron PySCF, whose whole core relaxes, by 0.05 eV for Zr (2%; 4 molecules; 0.05 eV in the final-state part alone), 0.04 eV for N (1%; 8 molecules; 0.02 eV in the final-state part alone), 0.05 eV for C (1%; 10 molecules; 0.03 eV in the final-state part alone) and 0.04 eV for Ge (1%; 5 molecules; 0.10 eV in the final-state part alone). In tests on a few insulators and semiconductors, a line moved by 0.03 eV on average and 0.16 at most with the holes twice as far apart, at the same coverage (21 holes, in PBEsol); by 0.03 eV on average and 0.10 at most with a thicker slab (9 holes, in PBEsol); by 0.01 eV on average and 0.08 at most with a finer k-mesh (15 holes, in PBEsol); by 0.03 eV on average and 0.13 at most with a cutoff of 600 eV and exact projectors (9 holes, in r²SCAN). No shift of a surface species from a free molecule was checked against measurements, and such a one also has the error of the face's vacuum level. The lines are for this coverage, and include the field of the species in the other cells. In three PBEsol tests outside metals, a quarter of the coverage moved a line by 0.14 to 0.37 eV, or 14 to 27% of the species' change to the vacuum level. A line also depends on its structure: bonds 0.02 Å shorter moved one molecule's Hf 4f by 0.22 eV.", "substrate": {"about": "Its own lines are of a hole on one atom near the clean slab's middle, which is only 4 Å under its outermost atoms, moved by their initial-state shifts to the mean of that element's atoms there.", "binding_energy_eV": {"Ge 3d5/2": {"r²SCAN": 33.8, "HSE06": 33.82, "PBEsol": 33.82}}, "standard_deviation_of_those_atoms'_levels_in_r²SCAN_eV": {"Ge": 0.07}, "electronic_permittivity_in_the_slab's_middle_in_r²SCAN": 16.3, "change_of_the_vacuum_level_from_the_clean_face's_in_r²SCAN_eV": -1.32}, "lines": [{"line": "Zr 3d5/2", "atom": "Zr1", "which_is": "Zr in Zr(NMe2)4, bonded to 4 N, and to 2 Ge of the surface", "atoms_like_it_with_itself": 1, "bond_lengths_ang": {"N": [2.05, 2.05, 2.37, 2.37], "surface Ge": [3.11, 3.12]}, "height_over_the_clean_face's_outermost_heavy_atom_ang": 1.9, "doubt": "Its energy was slow to settle, probably as electrons drifted into a level that the hole pulls down. So every functional's value may include some or all of that transfer, and a measured line may be split, or lie higher. ", "binding_energy_eV": {"r²SCAN": 185.79, "HSE06": 185.73, "PBEsol": 185.37}, "shifts": [{"from": "free Zr(NMe2)4's Zr bonded to 4 N", "eV": {"r²SCAN": 0.57, "HSE06": 0.51, "PBEsol": 0.44}, "initial-state_part_in_r²SCAN_eV": 2.75, "final-state_part_in_r²SCAN_eV": -2.18}], "in_r²SCAN": {"bader_charge_without_and_with_the_hole_e": [2.28, 2.03], "species'_gain_of_bader_electrons_with_the_hole": 0.64, "correction_for_the_hole's_images_already_included_eV": 2.67}}, {"line": "N 1s", "atom": "N2", "which_is": "N in Zr(NMe2)4, bonded to 2 C and Zr, and to Ge of the surface", "atoms_like_it_with_itself": 2, "bond_lengths_ang": {"C": [1.47, 1.48], "Zr": [2.37], "surface Ge": [2.01]}, "height_over_the_clean_face's_outermost_heavy_atom_ang": 1.3, "binding_energy_eV": {"r²SCAN": 403.71, "HSE06": 403.71, "PBEsol": 403.76}, "shifts": [{"from": "free Zr(NMe2)4's N bonded to 2 C and Zr", "eV": {"r²SCAN": 0.86, "HSE06": 0.83, "PBEsol": 0.75}, "initial-state_part_in_r²SCAN_eV": 2.69, "final-state_part_in_r²SCAN_eV": -1.83}], "in_r²SCAN": {"bader_charge_without_and_with_the_hole_e": [-1.3, -1.23], "species'_gain_of_bader_electrons_with_the_hole": 0.32, "correction_for_the_hole's_images_already_included_eV": 2.66}}, {"line": "C 1s", "atom": "C3", "which_is": "C in Zr(NMe2)4, bonded to 3 H and N", "atoms_like_it_with_itself": 8, "bond_lengths_ang": {"H": [1.09, 1.1, 1.1], "N": [1.47]}, "height_over_the_clean_face's_outermost_heavy_atom_ang": 1.4, "binding_energy_eV": {"r²SCAN": 290.52, "HSE06": 290.48, "PBEsol": 290.38}, "shifts": [{"from": "free Zr(NMe2)4's C bonded to 3 H and N (the mean of 8 such atoms, at 290.89 eV in r²SCAN, which lie from 290.81 to 290.98)", "eV": {"r²SCAN": -0.37, "HSE06": -0.43, "PBEsol": -0.49}, "initial-state_part_in_r²SCAN_eV": 1.36, "final-state_part_in_r²SCAN_eV": -1.73}], "in_r²SCAN": {"bader_charge_without_and_with_the_hole_e": [0.29, -0.8], "species'_gain_of_bader_electrons_with_the_hole": 0.2, "range_of_the_like_atoms'_initial-state_shifts_from_this_one_eV": [-0.15, 0.05], "correction_for_the_hole's_images_already_included_eV": 2.69}}, {"line": "N 1s", "atom": "N4", "which_is": "N in Zr(NMe2)4, bonded to 2 C and Zr", "atoms_like_it_with_itself": 2, "bond_lengths_ang": {"C": [1.45, 1.45], "Zr": [2.05]}, "height_over_the_clean_face's_outermost_heavy_atom_ang": 3.4, "binding_energy_eV": {"r²SCAN": 403.0, "HSE06": 402.93, "PBEsol": 403.1}, "shifts": [{"from": "free Zr(NMe2)4's N bonded to 2 C and Zr", "eV": {"r²SCAN": 0.16, "HSE06": 0.06, "PBEsol": 0.09}, "initial-state_part_in_r²SCAN_eV": 1.78, "final-state_part_in_r²SCAN_eV": -1.62}], "in_r²SCAN": {"bader_charge_without_and_with_the_hole_e": [-1.27, -1.2], "species'_gain_of_bader_electrons_with_the_hole": 0.34, "correction_for_the_hole's_images_already_included_eV": 2.94}}, {"line": "Ge 3d5/2", "atom": "Ge5", "which_is": "surface Ge bonded to 3 Ge, and to N of the species", "atoms_like_it_with_itself": 2, "bond_lengths_ang": {"Ge": [2.45, 2.49, 2.54], "species N": [2.01]}, "height_over_the_clean_face's_outermost_heavy_atom_ang": -0.6, "binding_energy_eV": {"r²SCAN": 34.02, "HSE06": 34.06, "PBEsol": 34.0}, "shifts": [{"from": "the substrate's own line", "eV": {"r²SCAN": 0.22, "HSE06": 0.24, "PBEsol": 0.18}, "initial-state_part_in_r²SCAN_eV": 0.07, "final-state_part_in_r²SCAN_eV": 0.15}], "in_r²SCAN": {"bader_charge_without_and_with_the_hole_e": [0.3, 0.09], "correction_for_the_hole's_images_already_included_eV": 2.48}}, {"line": "Ge 3d5/2", "atom": "Ge6", "which_is": "surface Ge bonded to 3 Ge, and to Zr of the species", "atoms_like_it_with_itself": 2, "bond_lengths_ang": {"Ge": [2.47, 2.49, 2.54], "species Zr": [3.11]}, "height_over_the_clean_face's_outermost_heavy_atom_ang": -0.2, "binding_energy_eV": {"r²SCAN": 33.28, "HSE06": 33.32, "PBEsol": 33.34}, "shifts": [{"from": "the substrate's own line", "eV": {"r²SCAN": -0.52, "HSE06": -0.5, "PBEsol": -0.48}, "initial-state_part_in_r²SCAN_eV": -0.57, "final-state_part_in_r²SCAN_eV": 0.05}], "in_r²SCAN": {"bader_charge_without_and_with_the_hole_e": [-0.22, -0.46], "correction_for_the_hole's_images_already_included_eV": 2.46}}], "agreement_of_the_functionals": {"shifts_whose_sign_they_agree_on": 5, "shifts_whose_sign_they_disagree_on": 0, "other_shifts_within_0.1_eV_of_zero_in_one_or_more": 1, "their_mean_span": "0.09 eV, or 21% of the shifts' mean size"}, "clean_face's_top_atoms'_binding_energies_in_r²SCAN_eV": ["Ge bonded to 3 Ge, 0.0 Å deep: 33.29", "Ge bonded to 4 Ge, 1.6 Å deep: 33.65", "Ge bonded to 3 Ge, 0.8 Å deep: 33.86"], "structure": {"about": "In Å, with z along the outward normal. The atoms with lines are numbered, and the rest of the species and the slab's nearest atoms follow.", "cell_ang": [[11.313, 0.0, 0.0], [0.0, 11.313, 0.0], [0.0, 0.0, 26.0]], "atoms": ["Zr1 0.00 0.00 0.00", "N2 -2.29 0.06 -0.59", "C3 3.03 -1.32 -0.51", "N4 -0.06 -1.46 1.44", "Ge5 2.16 0.57 -2.49", "Ge6 -0.37 -2.30 -2.07", "C 3.04 0.95 0.19", "N 2.29 -0.05 -0.59", "H 3.07 0.66 1.25", "H 4.07 1.04 -0.17", "H 2.56 1.93 0.10", "H 4.05 -1.20 -0.89", "H 2.54 -2.10 -1.10", "H 3.10 -1.66 0.53", "C -0.48 2.80 1.36", "N 0.06 1.46 1.45", "C 0.80 1.33 2.69", "H 0.33 3.55 1.37", "H -1.05 2.95 0.45", "H -1.13 3.01 2.22", "H 1.24 0.33 2.79", "H 0.16 1.51 3.56", "H 1.62 2.06 2.73", "C -3.03 1.34 -0.51", "C -3.04 -0.94 0.19", "H -3.10 1.67 0.53", "H -4.05 1.21 -0.89", "H -2.53 2.11 -1.09", "H -2.56 -1.92 0.10", "H -3.07 -0.66 1.24", "H -4.07 -1.02 -0.17", "C 0.48 -2.80 1.36", "C -0.81 -1.33 2.69", "H 1.06 -2.95 0.44", "H 1.13 -3.01 2.22", "H -0.32 -3.55 1.36", "H -1.24 -0.34 2.79", "H -1.62 -2.07 2.72", "H -0.16 -1.52 3.56", "Ge -2.16 -0.55 -2.50", "Ge 1.26 -1.37 -3.69", "Ge -1.38 -4.07 -3.50", "Ge 4.23 1.57 -3.46", "Ge 0.37 2.31 -2.07", "Ge -1.26 1.39 -3.69", "Ge 5.23 3.30 -1.92", "Ge -5.23 -3.29 -1.92", "Ge -4.23 -1.55 -3.46", "Ge 2.85 2.81 -5.08", "Ge 0.00 0.01 -5.23"]}, "run_times": ["the ground state of a slab in VASP, in PBEsol and then r²SCAN, with its answer to a field (109 atoms): 1,428 s on 16 vCPUs (Intel Xeon).", "the ground state of a slab in VASP, in PBEsol and then r²SCAN and then HSE06 (109 atoms): 2,478 s on 16 vCPUs (Intel Xeon).", "a core hole of a slab in VASP, in PBEsol and then r²SCAN, 6 runs (109 atoms): 542 to 1,321 s each on 16 vCPUs (AMD EPYC, Intel Xeon).", "a core hole of a slab in VASP, in PBEsol and then r²SCAN and then HSE06, 6 runs (109 atoms): 1,766 to 2,965 s each on 16 vCPUs (AMD EPYC, Intel Xeon)."]}